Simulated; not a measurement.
{"material": "MgAg on F-terminated diamond(001)", "family": "contacts to diamond", "design": {"semiconductor": "diamond", "face": "(001)", "contact": "MgAg", "termination": "F"}, "name": "MgAg on F-terminated diamond(001)", "semiconductor": "diamond", "semiconductor_face": "(001)", "contact": "MgAg", "contact_structure": "relaxed from COD 1509456", "contact_space_group": "Pm-3m", "spin": "none, so any magnetic order is left out", "terminating_element": "F", "segregated_element": null, "method": "Periodic cells of alternating semiconductor and contact, each with two interfaces and its own orientation of the contact, which takes the strain. The learned potential PET-MAD chose each cell's endings and arrangement. Our DFT code then relaxed all but the semiconductor's middle in r²SCAN (PAW, 480 eV). A barrier joins r²SCAN's Fermi level to the bulk's HSE06 band edges through the electrostatic potential in that middle, with spin–orbit coupling in the valence edge. It and the interface energy are means of the cell's two interfaces. The interface energy is against the bulk semiconductor and the strained contact, whose strain energy is the learned potential's, at the chemical potentials given, which are in the middle of any range that is left free, and against the pure element for any added atoms. That with no reservoir has each cell at the potentials that favour it least, of those that the two crystals allow. A relaxation has settled once its forces are under 0.12 eV/Å and the next step promises under 0.03 eV, or once they are under 0.35 eV/Å and two steps have gained under 0.03 eV.", "check_against_measurements": {"summary": "This method failed its comparison with measurements on such contacts. Against published hole barriers of 38 contacts on bare or terminated diamond, it was 0.62 eV off (root mean square), and 0.31 eV too high on average. The difference between two contacts or terminations was 0.66 eV off, which ties with the 0.67 eV of predicting none. Compounds and interface energies are unchecked. That comparison came before terminated faces were made to keep their order, and a rerun of most of those cases was no better. The calculated gap is 5.30 eV, against a measured 5.47 (as quoted by Baumann and Nemanich, Journal of Applied Physics 83, 2072, 1998). So these values are this method's, and aren't known to be a real contact's.", "properties": {}}, "notes": ["with one cell, the barrier is that of the arrangement found, and another search could give a different one", "the interface energy includes the added atoms' binding, against their own gas or crystal, so it can be negative", "every interface is clean and at 0 K; the search lets the outer 3 to 4 Å of each crystal mix, which for a reactive metal can take up most or all of the contact, as that may be only 11 Å thick", "the search is short and can miss the lowest arrangement, and the barriers have no image lowering or band bending", "the k-mesh is shifted to leave out the zone's centre, so states at a band's very edge aren't sampled; a negative barrier means that the Fermi level lies in the band, and its size is rough", "VASP supplied the band edges' small steps from the k-mesh to the true extrema, and the spin–orbit shift", "each face has one terminating atom for each of its outer atoms, and the search favoured arrangements that keep that layer on it under the contact"], "caution": "Some of these results are doubtful; see the notes after them.", "electron_barrier_eV": 0.46, "hole_barrier_eV": 4.84, "hse06_band_gap_eV": 5.3, "interface_energy_J_per_m2": -3.3, "interface_energy_with_no_reservoir_J_per_m2": -3.13, "values_are": "means over the cells", "cells_without_a_result": 0, "barrier_standard_error_eV": 0.23, "barrier_standard_error_is": "from the 0.23 eV by which such a contact's cells usually scatter", "chemical_potentials_against_the_elements_eV": {"C": 0.0, "Mg": -0.21, "Ag": -0.21}, "cells": [{"contact_face": "(100)", "contact_strains_percent": [-3.6, -3.6], "area_angstrom2": 50.7, "formula": "C168Ag20F16Mg25", "electron_barrier_eV": 0.46, "hole_barrier_eV": 4.84, "interface_energy_J_per_m2": -3.3, "k_mesh": [4, 4, 1], "largest_force_eV_per_angstrom": 0.342, "relaxation_settled": false, "thickest_mixed_layer_angstrom": 0.0, "contact_atoms": 45, "contact_atoms_over_3.6_angstrom_from_the_semiconductors": 45, "structure_from_the_learned_potential": {"lattice_angstrom": [[5.035, 5.035, 0.0], [-5.035, 5.035, 0.0], [-0.338, -4.022, 38.21]], "species": ["Ag", "Ag", "Ag", "Ag", "Ag", "Mg", "Mg", "Mg", "Mg", "Mg", "F", "F", "F", "F", "F", "F", "F", "F", "C", "C", "C", "C", "C", "C", "C", "C", "C", "C", "C", "C", "C", "C", "C", "C", "C", "C", "C", "C", "C", "C", "C", "C", "C", "C", "C", "C", "C", "C", "C", "C", "C", "C", "C", "C", "C", "C", "C", "C", "C", "C", "C", "C", "C", "C", "C", "C", "C", "C", "C", "C", "C", "C", "C", "C", "C", "C", "C", "C", "C", "C", "C", "C", "C", "C", "C", "C", "C", "C", "C", "C", "C", "C", "C", "C", "C", "C", "C", "C", "C", "C", "C", "C", "C", "C", "C", "C", "C", "C", "C", "C", "C", "C", "C", "C", "C", "C", "C", "C", "C", "C", "C", "C", "C", "C", "C", "C", "C", "C", "C", "C", "C", "C", "C", "C", "C", "C", "C", "C", "C", "C", "C", "C", "C", "C", "C", "C", "C", "C", "C", "C", "C", "C", "C", "C", "C", "C", "C", "C", "C", "C", "C", "C", "C", "C", "C", "C", "C", "C", "C", "C", "C", "C", "C", "C", "C", "C", "C", "C", "C", "C", "C", "C", "C", "C", "C", "C", "F", "F", "F", "F", "F", "F", "F", "F", "Mg", "Mg", "Mg", "Mg", "Mg", "Ag", "Ag", "Ag", "Ag", "Ag", "Mg", "Mg", "Mg", "Mg", "Mg", "Ag", "Ag", "Ag", "Ag", "Ag", "Mg", "Mg", "Mg", "Mg", "Mg", "Ag", "Ag", "Ag", "Ag", "Ag", "Mg", "Mg", "Mg", "Mg", "Mg"], "cartesian_positions_angstrom": [[4.696, 4.882, -12.947], [1.655, 5.873, -12.94], [-1.369, 6.855, -12.942], [0.64, 2.854, -12.919], [-2.368, 3.873, -12.901], [2.681, 3.857, -11.402], [0.637, 7.878, -11.377], [-1.375, 1.834, -11.351], [-3.388, 5.886, -11.316], [-0.34, 4.872, -11.324], [-1.238, 2.521, -9.229], [-3.771, 5.046, -9.238], [-1.259, 5.027, -9.228], [3.777, 5.047, -9.242], [1.248, 5.014, -9.225], [1.266, 7.572, -9.225], [1.265, 2.509, -9.234], [-1.237, 7.574, -9.214], [1.256, 5.481, -7.911], [-1.258, 5.495, -7.901], [1.262, 2.065, -7.914], [-1.258, 2.056, -7.899], [3.776, 5.487, -7.918], [-1.259, 7.106, -7.905], [-3.775, 5.496, -7.904], [1.258, 7.094, -7.9], [0.0, 0.069, -7.144], [2.519, 7.48, -7.135], [-2.519, 5.11, -7.136], [0.004, 2.446, -7.139], [-0.001, 5.106, -7.135], [2.519, 5.108, -7.14], [0.0, 7.482, -7.134], [-2.52, 7.481, -7.132], [-0.001, 3.774, -6.314], [-0.001, 8.812, -6.317], [-2.52, 3.777, -6.318], [2.517, 3.778, -6.314], [0.001, 1.257, -6.151], [-2.516, 6.298, -6.144], [2.519, 6.292, -6.146], [0.001, 6.294, -6.146], [-1.261, 3.778, -5.387], [1.259, 3.777, -5.387], [3.777, 3.779, -5.386], [1.256, 8.814, -5.387], [3.779, 6.292, -5.293], [-1.257, 6.294, -5.29], [1.259, 6.293, -5.29], [-3.777, 6.295, -5.291], [3.777, 5.028, -4.447], [1.259, 7.564, -4.449], [-1.26, 2.525, -4.449], [1.259, 5.024, -4.447], [-1.259, 7.563, -4.448], [1.258, 2.528, -4.448], [-1.259, 5.027, -4.447], [-3.776, 5.026, -4.448], [0.0, 0.0, -3.561], [0.0, 2.518, -3.561], [-2.518, 2.518, -3.561], [-2.518, 5.036, -3.561], [2.518, 2.518, -3.561], [2.518, 5.036, -3.561], [0.0, 5.036, -3.561], [0.0, 7.553, -3.561], [0.0, 1.259, -2.67], [0.0, 3.777, -2.67], [-2.518, 3.777, -2.67], [-2.518, 6.294, -2.67], [2.518, 3.777, -2.67], [2.518, 6.294, -2.67], [0.0, 6.294, -2.67], [0.0, 8.812, -2.67], [-3.777, 3.777, -1.78], [1.259, 1.259, -1.78], [-1.259, 1.259, -1.78], [-1.259, 3.777, -1.78], [-1.259, 6.294, -1.78], [3.777, 3.777, -1.78], [1.259, 3.777, -1.78], [1.259, 6.294, -1.78], [-3.777, 5.036, -0.89], [1.259, 2.518, -0.89], [-1.259, 2.518, -0.89], [-1.259, 5.036, -0.89], [-1.259, 7.553, -0.89], [3.777, 5.036, -0.89], [1.259, 5.036, -0.89], [1.259, 7.553, -0.89], [-2.518, 2.518, 0.0], [-2.518, 5.036, 0.0], [0.0, 0.0, 0.0], [0.0, 2.518, 0.0], [0.0, 5.036, 0.0], [0.0, 7.553, 0.0], [2.518, 2.518, 0.0], [2.518, 5.036, 0.0], [-2.518, 3.777, 0.89], [-2.518, 6.294, 0.89], [0.0, 1.259, 0.89], [0.0, 3.777, 0.89], [0.0, 6.294, 0.89], [0.0, 8.812, 0.89], [2.518, 3.777, 0.89], [2.518, 6.294, 0.89], [-1.259, 1.259, 1.78], [-1.259, 3.777, 1.78], [-3.777, 3.777, 1.78], [1.259, 1.259, 1.78], [1.259, 3.777, 1.78], [1.259, 6.294, 1.78], [-1.259, 6.294, 1.78], [3.777, 3.777, 1.78], [-1.259, 2.518, 2.67], [-1.259, 5.036, 2.67], [-3.777, 5.036, 2.67], [1.259, 2.518, 2.67], [1.259, 5.036, 2.67], [1.259, 7.553, 2.67], [-1.259, 7.553, 2.67], [3.777, 5.036, 2.67], [0.0, 0.0, 3.561], [0.0, 2.518, 3.561], [-2.518, 2.518, 3.561], [-2.518, 5.036, 3.561], [2.518, 2.518, 3.561], [2.518, 5.036, 3.561], [0.0, 5.036, 3.561], [0.0, 7.553, 3.561], [0.0, 3.777, 4.445], [-0.002, 1.26, 4.444], [0.001, 6.292, 4.446], [-0.002, 8.813, 4.444], [-2.517, 6.293, 4.455], [2.517, 3.776, 4.455], [-2.515, 3.777, 4.454], [2.517, 6.295, 4.454], [1.245, 8.814, 5.335], [-1.246, 1.259, 5.338], [1.245, 1.263, 5.335], [-1.244, 3.775, 5.34], [-1.244, 6.292, 5.339], [1.245, 3.777, 5.338], [-1.246, 8.809, 5.337], [1.246, 6.296, 5.34], [-3.792, 5.038, 6.222], [-1.243, 2.516, 6.229], [1.246, 5.038, 6.228], [-1.246, 5.034, 6.227], [3.79, 5.033, 6.224], [1.246, 7.556, 6.227], [1.24, 2.518, 6.227], [-1.248, 7.552, 6.227], [-2.518, 2.518, 7.064], [2.518, 5.036, 7.066], [-2.519, 5.033, 7.063], [-2.521, 7.556, 7.068], [0.001, 10.067, 7.164], [-0.002, 7.552, 7.166], [-0.003, 5.039, 7.167], [0.001, 2.514, 7.171], [2.515, 6.295, 7.922], [-2.52, 3.777, 7.923], [2.517, 3.78, 7.924], [-2.517, 6.293, 7.922], [-0.006, 3.779, 8.089], [-0.002, 6.296, 8.096], [0.002, 1.253, 8.093], [-0.002, 8.81, 8.095], [3.704, 6.29, 8.908], [-1.334, 3.776, 8.914], [1.327, 6.294, 8.916], [3.703, 3.777, 8.916], [-1.333, 6.296, 8.92], [1.327, 3.778, 8.909], [-3.706, 3.772, 8.921], [-3.704, 6.298, 8.916], [-1.712, 2.514, 9.682], [-1.718, 5.035, 9.687], [1.717, 7.547, 9.685], [-1.72, 7.556, 9.685], [1.708, 5.035, 9.685], [3.317, 5.036, 9.682], [-3.319, 5.035, 9.68], [1.709, 2.525, 9.686], [-1.244, 2.513, 10.989], [1.231, 5.051, 11.0], [3.798, 5.016, 11.004], [-1.281, 5.03, 11.016], [1.244, 7.564, 11.013], [-1.244, 7.559, 11.013], [1.265, 2.523, 11.002], [-3.762, 5.04, 11.016], [-2.705, 4.884, 13.06], [1.306, 6.886, 13.148], [0.342, 3.862, 13.149], [-0.73, 0.864, 13.123], [-1.705, 7.905, 13.161], [-1.714, 2.887, 14.691], [0.322, 8.928, 14.68], [-0.706, 5.869, 14.697], [1.32, 1.828, 14.704], [2.33, 4.885, 14.734], [1.313, 6.9, 16.508], [0.314, 3.863, 16.509], [-0.696, 0.852, 16.512], [-1.694, 7.894, 16.508], [-2.71, 4.874, 16.515], [-1.703, 2.863, 18.25], [2.324, 4.876, 18.238], [1.319, 1.855, 18.246], [0.311, 8.906, 18.254], [-0.695, 5.881, 18.246], [1.32, 6.887, 19.992], [0.313, 3.867, 19.993], [-0.694, 0.847, 19.992], [-1.702, 7.894, 19.992], [-2.706, 4.875, 19.996], [-1.702, 2.859, 21.737], [2.326, 4.874, 21.73], [1.319, 1.852, 21.74], [0.312, 8.901, 21.732], [-0.695, 5.881, 21.742], [1.321, 6.887, 23.474], [0.318, 3.866, 23.478], [-0.695, 0.838, 23.475], [-1.705, 7.902, 23.478], [-2.706, 4.869, 23.477]]}, "structure_relaxed_in_r2scan": {"lattice_angstrom": [[5.035, 5.035, 0.0], [-5.035, 5.035, 0.0], [-0.324, -3.984, 40.748]], "species": ["Ag", "Ag", "Ag", "Ag", "Ag", "Mg", "Mg", "Mg", "Mg", "Mg", "F", "F", "F", "F", "F", "F", "F", "F", "C", "C", "C", "C", "C", "C", "C", "C", "C", "C", "C", "C", "C", "C", "C", "C", "C", "C", "C", "C", "C", "C", "C", "C", "C", "C", "C", "C", "C", "C", "C", "C", "C", "C", "C", "C", "C", "C", "C", "C", "C", "C", "C", "C", "C", "C", "C", "C", "C", "C", "C", "C", "C", "C", "C", "C", "C", "C", "C", "C", "C", "C", "C", "C", "C", "C", "C", "C", "C", "C", "C", "C", "C", "C", "C", "C", "C", "C", "C", "C", "C", "C", "C", "C", "C", "C", "C", "C", "C", "C", "C", "C", "C", "C", "C", "C", "C", "C", "C", "C", "C", "C", "C", "C", "C", "C", "C", "C", "C", "C", "C", "C", "C", "C", "C", "C", "C", "C", "C", "C", "C", "C", "C", "C", "C", "C", "C", "C", "C", "C", "C", "C", "C", "C", "C", "C", "C", "C", "C", "C", "C", "C", "C", "C", "C", "C", "C", "C", "C", "C", "C", "C", "C", "C", "C", "C", "C", "C", "C", "C", "C", "C", "C", "C", "C", "C", "C", "C", "F", "F", "F", "F", "F", "F", "F", "F", "Mg", "Mg", "Mg", "Mg", "Mg", "Ag", "Ag", "Ag", "Ag", "Ag", "Mg", "Mg", "Mg", "Mg", "Mg", "Ag", "Ag", "Ag", "Ag", "Ag", "Mg", "Mg", "Mg", "Mg", "Mg", "Ag", "Ag", "Ag", "Ag", "Ag", "Mg", "Mg", "Mg", "Mg", "Mg"], "cartesian_positions_angstrom": [[4.667, 4.836, -14.561], [1.644, 5.844, -14.56], [-1.376, 6.847, -14.561], [0.636, 2.819, -14.56], [-2.384, 3.827, -14.559], [2.652, 3.827, -12.932], [0.636, 7.856, -12.925], [-1.377, 1.813, -12.923], [-3.39, 5.842, -12.924], [-0.369, 4.835, -12.924], [-1.265, 2.516, -9.2], [-3.775, 5.023, -9.207], [-1.262, 5.03, -9.208], [3.782, 5.022, -9.211], [1.269, 5.031, -9.201], [1.264, 7.563, -9.207], [1.247, 2.521, -9.201], [-1.258, 7.558, -9.203], [1.263, 5.485, -7.933], [-1.26, 5.482, -7.938], [1.255, 2.069, -7.933], [-1.259, 2.067, -7.929], [3.778, 5.477, -7.942], [-1.258, 7.108, -7.934], [-3.779, 5.479, -7.939], [1.259, 7.108, -7.938], [-0.001, 0.077, -7.131], [2.515, 7.476, -7.129], [-2.519, 5.115, -7.132], [-0.001, 2.441, -7.124], [0.001, 5.116, -7.133], [2.521, 5.111, -7.131], [0.001, 7.477, -7.131], [-2.52, 7.473, -7.131], [-0.0, 3.781, -6.316], [-0.002, 8.812, -6.316], [-2.52, 3.778, -6.317], [2.521, 3.774, -6.317], [0.001, 1.256, -6.145], [-2.515, 6.295, -6.147], [2.515, 6.293, -6.148], [-0.0, 6.296, -6.149], [-1.26, 3.78, -5.39], [1.261, 3.777, -5.39], [3.776, 3.775, -5.388], [1.257, 8.811, -5.389], [3.775, 6.293, -5.296], [-1.257, 6.296, -5.293], [1.256, 6.294, -5.294], [-3.773, 6.294, -5.294], [3.777, 5.027, -4.45], [1.259, 7.562, -4.449], [-1.259, 2.526, -4.452], [1.259, 5.027, -4.45], [-1.259, 7.562, -4.448], [1.259, 2.526, -4.451], [-1.259, 5.029, -4.45], [-3.777, 5.027, -4.45], [0.0, 0.0, -3.561], [0.0, 2.518, -3.561], [-2.518, 2.518, -3.561], [-2.518, 5.036, -3.561], [2.518, 2.518, -3.561], [2.518, 5.036, -3.561], [0.0, 5.036, -3.561], [0.0, 7.553, -3.561], [0.0, 1.259, -2.67], [0.0, 3.777, -2.67], [-2.518, 3.777, -2.67], [-2.518, 6.294, -2.67], [2.518, 3.777, -2.67], [2.518, 6.294, -2.67], [0.0, 6.294, -2.67], [0.0, 8.812, -2.67], [-3.777, 3.777, -1.78], [1.259, 1.259, -1.78], [-1.259, 1.259, -1.78], [-1.259, 3.777, -1.78], [-1.259, 6.294, -1.78], [3.777, 3.777, -1.78], [1.259, 3.777, -1.78], [1.259, 6.294, -1.78], [-3.777, 5.036, -0.89], [1.259, 2.518, -0.89], [-1.259, 2.518, -0.89], [-1.259, 5.036, -0.89], [-1.259, 7.553, -0.89], [3.777, 5.036, -0.89], [1.259, 5.036, -0.89], [1.259, 7.553, -0.89], [-2.518, 2.518, 0.0], [-2.518, 5.036, 0.0], [0.0, 0.0, 0.0], [0.0, 2.518, 0.0], [0.0, 5.036, 0.0], [0.0, 7.553, 0.0], [2.518, 2.518, 0.0], [2.518, 5.036, 0.0], [-2.518, 3.777, 0.89], [-2.518, 6.294, 0.89], [0.0, 1.259, 0.89], [0.0, 3.777, 0.89], [0.0, 6.294, 0.89], [0.0, 8.812, 0.89], [2.518, 3.777, 0.89], [2.518, 6.294, 0.89], [-1.259, 1.259, 1.78], [-1.259, 3.777, 1.78], [-3.777, 3.777, 1.78], [1.259, 1.259, 1.78], [1.259, 3.777, 1.78], [1.259, 6.294, 1.78], [-1.259, 6.294, 1.78], [3.777, 3.777, 1.78], [-1.259, 2.518, 2.67], [-1.259, 5.036, 2.67], [-3.777, 5.036, 2.67], [1.259, 2.518, 2.67], [1.259, 5.036, 2.67], [1.259, 7.553, 2.67], [-1.259, 7.553, 2.67], [3.777, 5.036, 2.67], [0.0, 0.0, 3.561], [0.0, 2.518, 3.561], [-2.518, 2.518, 3.561], [-2.518, 5.036, 3.561], [2.518, 2.518, 3.561], [2.518, 5.036, 3.561], [0.0, 5.036, 3.561], [0.0, 7.553, 3.561], [-0.001, 3.777, 4.443], [0.0, 1.259, 4.444], [0.001, 6.294, 4.443], [-0.001, 8.812, 4.444], [-2.518, 6.294, 4.454], [2.519, 3.776, 4.454], [-2.52, 3.776, 4.454], [2.517, 6.295, 4.453], [1.242, 8.813, 5.339], [-1.243, 1.26, 5.338], [1.242, 1.258, 5.339], [-1.244, 3.778, 5.338], [-1.242, 6.295, 5.337], [1.243, 3.779, 5.336], [-1.243, 8.813, 5.341], [1.243, 6.296, 5.338], [-3.795, 5.035, 6.229], [-1.244, 2.519, 6.227], [1.244, 5.037, 6.226], [-1.242, 5.037, 6.228], [3.792, 5.038, 6.228], [1.242, 7.554, 6.228], [1.243, 2.52, 6.224], [-1.242, 7.553, 6.228], [-2.518, 2.518, 7.064], [2.517, 5.033, 7.066], [-2.519, 5.033, 7.066], [-2.518, 7.552, 7.065], [-0.002, 10.073, 7.17], [-0.0, 7.553, 7.17], [0.001, 5.034, 7.169], [0.0, 2.519, 7.167], [2.518, 6.293, 7.922], [-2.516, 3.775, 7.925], [2.516, 3.775, 7.924], [-2.52, 6.292, 7.923], [-0.004, 3.776, 8.094], [-0.002, 6.293, 8.095], [-0.002, 1.262, 8.095], [-0.002, 8.814, 8.095], [3.695, 6.295, 8.903], [-1.338, 3.777, 8.907], [1.337, 6.292, 8.901], [3.696, 3.777, 8.904], [-1.34, 6.294, 8.902], [1.334, 3.778, 8.9], [-3.697, 3.775, 8.901], [-3.699, 6.296, 8.901], [-1.705, 2.517, 9.715], [-1.704, 5.037, 9.716], [1.704, 7.551, 9.711], [-1.709, 7.553, 9.712], [1.703, 5.035, 9.714], [3.328, 5.036, 9.712], [-3.328, 5.035, 9.707], [1.702, 2.52, 9.71], [-1.248, 2.522, 10.981], [1.251, 5.039, 10.982], [3.786, 5.033, 10.979], [-1.25, 5.032, 10.984], [1.25, 7.549, 10.98], [-1.246, 7.553, 10.978], [1.248, 2.524, 10.978], [-3.774, 5.034, 10.978], [-2.709, 4.878, 14.277], [1.32, 6.89, 14.278], [0.312, 3.87, 14.279], [-0.694, 0.851, 14.28], [-1.701, 7.9, 14.28], [-1.703, 2.865, 15.881], [0.314, 8.906, 15.878], [-0.695, 5.885, 15.879], [1.321, 1.857, 15.88], [2.327, 4.878, 15.88], [1.32, 6.892, 17.632], [0.313, 3.871, 17.632], [-0.694, 0.85, 17.632], [-1.7, 7.9, 17.632], [-2.708, 4.878, 17.632], [-1.701, 2.864, 19.315], [2.328, 4.878, 19.315], [1.321, 1.857, 19.316], [0.314, 8.907, 19.316], [-0.694, 5.885, 19.316], [1.321, 6.893, 21.016], [0.313, 3.871, 21.016], [-0.694, 0.85, 21.016], [-1.701, 7.9, 21.016], [-2.708, 4.878, 21.016], [-1.7, 2.864, 22.721], [2.328, 4.878, 22.72], [1.32, 1.857, 22.72], [0.314, 8.907, 22.72], [-0.694, 5.886, 22.72], [1.321, 6.892, 24.415], [0.314, 3.872, 24.415], [-0.693, 0.85, 24.415], [-1.701, 7.9, 24.415], [-2.708, 4.878, 24.416]]}}], "notes_on_the_results": {"notes": ["the relaxation of cell 1 stopped before it had settled, so those values aren't a fully relaxed interface's", "the search could add or remove atoms at the chemical potentials given, as if from a reservoir, and the interface energy includes what that gained; had the two crystals been their only source, with pure elements left over, the same cells would give −3.13 J/m², or less if those elements reacted in turn"]}, "run_times": ["structure search with the learned potential PET-MAD (229 atoms): 1,464 s on 16 vCPUs (AMD EPYC).", "r²SCAN relaxation in our DFT code (229 atoms): 954 s on 16 vCPUs (Intel Xeon).", "r²SCAN single point in our DFT code (229 atoms): 667 s on 16 vCPUs (AMD EPYC)."]}